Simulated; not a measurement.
{"formula": "MoS2", "space_group": "P-6m2", "property": "lattice thermal conductivity", "of": {"temperature_K": 300}, "method": {"name": "harmonic phonons by finite displacements in r²SCAN+rVV10", "program": "Our DFT code for the forces and phonopy 4.13 for the interpolation, with our own scripts for the force constants and sums", "known_error": "In our tests of r²SCAN, 11 of 136 crystals with a measured structure had an imaginary mode, and in 7 crystals whose lowest mode was at 20i to 73i cm⁻¹, VASP's lay within 9 cm⁻¹ of it."}, "notes": ["The remaining notes are on the crystal's structure and ground state.", "The gap in r²SCAN+rVV10 is typically 20 to 30% too narrow, by our tests."], "caution": "Some of these results are doubtful; see the notes after them.", "structure": {"cell": {"a": 3.171, "c": 6.81}, "sites": [["Mo", "1a", 0, 0, 0], ["S", "2h", "1/3", "2/3", 0.2285]], "relaxed_in": "r²SCAN+rVV10", "starting_structure": "a calculated one from the Alexandria database"}, "values": {"conductivity_W_per_m_K": null}, "ground_state": {"method": "r²SCAN+rVV10", "program": "our DFT code", "energy_above_hull_meV_per_atom": 25, "magnetic_order": "none"}, "notes_on_the_results": {"notes": ["No conductivity was calculated, since the Boltzmann equation needs every phonon to be real.", "There are imaginary modes at 1 of the 14 wavevectors that were calculated. The lowest calculated mode is 20i cm⁻¹ at A. It has 60% of its kinetic energy on Mo and 40% on S, and moves the atoms mostly perpendicular to c. So the crystal would probably distort at 0 K, unless zero-point motion prevents it. Heat can make such a structure stable, which harmonic phonons can't show.", "The remaining notes are on the crystal's structure and ground state.", "The crystal lies 25 meV per atom above another structure of this formula, a measured one (COD 1531960) in space group P6_3/mmc."]}, "run_times": {"this_property": ["Our DFT code, r²SCAN+rVV10 single point, 5 runs (3 atoms, 648 k-points): 7 to 14 s each on 4 vCPUs (AMD EPYC), summing to 60 s.", "Our DFT code, r²SCAN+rVV10 single point, 42 runs: from 7 s (6 atoms, 324 k-points) to 20 s (18 atoms, 108 k-points) on 16 vCPUs (AMD EPYC), summing to 9.7 min.", "Our DFT code, r²SCAN DFPT permittivity and Born charges with their ground state (3 atoms, 324 k-points, further k-points of its own for the field's response): 11 s on 4 vCPUs (AMD EPYC).", "phonopy, phonon spectrum and thermal properties from given force constants (3 atoms): 2 s on 4 vCPUs (AMD EPYC).", "phonopy, phonon density of states from given force constants (3 atoms): 2 s on 4 vCPUs (AMD EPYC).", "Together these used 2.7 vCPU-hours."]}}